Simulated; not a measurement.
{"formula": "ScPd8Al2", "space_group": "Immm", "property": "relaxed structure and formation energy", "method": {"name": "r²SCAN", "program": "dft", "known_error": "On alloys and other crystals with few anions or none in our tests, it missed measured formation enthalpies by 0.05 eV per atom and volumes by 1.5% on average. Its competing phases and elements may have used any of our builds. Put on one zero, their energies agreed within 0.13 meV per atom in nine of ten, but about one magnetic run in fifty ended in another state."}, "notes": ["A learned potential took the relaxation's first steps, and DFT finished it. No distortion of lower symmetry was looked for, except any that an order of spins or orbitals brings, so the crystal may be unstable against one.", "The hull is built from a list of measured and predicted phases of these elements, in the same method. Most of those were relaxed by a learned potential and then loosely by DFT, which in a few left the potential's cell as it was.", "In our tests the cohesive energies of 22 transition metals missed by 0.4 eV per atom on average, and a compound carries its elements' errors in proportion.", "The states at the Fermi level are averaged over about 0.1 eV.", "A label such as Pd1 counts that element's sites, in the structure's order.", "The formation energy is relative to hcp Sc (ferromagnetic in r²SCAN, unlike the real metal; the moments lower that metal by about 40 meV per Sc atom), fcc Pd (ferromagnetic in r²SCAN, unlike the real metal; the moments lower that metal by about 10 meV per Pd atom) and fcc Al.", "Our list of phases has no other structure of this formula, so none was compared."], "values": {"formation_energy_eV_per_atom": -0.727, "energy_above_hull_meV_per_atom": 53, "cohesive_energy_eV_per_atom": 4.73, "band_gap_eV": 0.0, "states_at_fermi_level_per_eV_per_atom": 0.31, "unenhanced_sommerfeld_coefficient_mJ_per_K2_per_mol_of_atoms": 0.73, "density_g_per_cm3": 9.36, "volume_Å3_per_atom": 15.33, "magnetic_order": "none", "dimensions_of_bonding": 3, "is_polar": false, "nearest_neighbours_Å": {"Pd–Al": 2.54, "Sc–Pd": 2.7}, "neighbours": {"Sc": "12 Pd (4 at 2.70, 4 at 2.78 and 4 at 2.92 Å) [cuboctahedron]", "Pd1": "2 Al at 2.66 Å, 7 Pd (1 at 2.70, 2 at 2.76 and 4 at 2.84 Å) and 2 Sc at 2.92 Å", "Pd2": "2 Sc at 2.70 Å, 8 Pd (2 at 2.73, 2 at 2.76 and 4 at 2.81 Å) and 2 Al at 2.81 Å [cuboctahedron]", "Pd3": "3 Al (2 at 2.54 and 1 at 2.63 Å), 8 Pd at 2.73 to 3.01 Å and 1 Sc at 2.78 Å", "Al": "10 Pd at 2.54 to 2.81 Å"}, "shortest_distances_of_other_pairs_Å": {"Sc–Al": 3.75}, "lowest_mixture_of_other_formulas": [{"formula": "Pd5Al2", "space_group": "Pnma", "share_of_atoms": 0.636, "formation_energy_eV_per_atom": -0.731, "structure_is_by_analogy": true}, {"formula": "ScPd3", "space_group": "Pm-3m", "share_of_atoms": 0.364, "formation_energy_eV_per_atom": -0.867, "structure_is_from": "the Materials Project"}], "energy_above_that_mixture_meV_per_atom": 53}, "structure": {"cell": {"a": 4.039, "b": 6.91, "c": 12.083}, "sites": [["Sc", "2a", 0, 0, 0], ["Pd", "4h", 0, 0.1951, 0.5], ["Pd", "4j", 0.5, 0, 0.1477], ["Pd", "8l", 0, 0.282, 0.1642], ["Al", "4i", 0, 0, 0.31]], "relaxed_in": "r²SCAN", "before_relaxation": {"source": "a calculated one from the Alexandria database", "space_group": "Immm", "cell": {"a": 4.07, "b": 6.982, "c": 12.199}, "sites": [["Sc", "2a", 0, 0, 0], ["Pd", "4h", 0, 0.1951, 0.5], ["Pd", "4j", 0.5, 0, 0.1476], ["Pd", "8l", 0, 0.282, 0.1641], ["Al", "4i", 0, 0, 0.3101]]}}, "notes_on_the_results": {"notes": ["No lower state came from starting with parallel spins."]}, "run_times": {"relaxation_and_ground_state": ["The learned potential PET-MAD, first guess at the structure, which DFT may not use (11 atoms): 11 s on 4 vCPUs (Intel Xeon).", "r²SCAN single point, 5 runs (11 atoms): from 10 s (48 k-points, spin-polarised) to 21 s (480 k-points) on 4 vCPUs (AMD EPYC), summing to 72 s.", "r²SCAN relaxation (11 atoms, 243 k-points, 5 steps): 10 s on 16 vCPUs (AMD EPYC).", "r²SCAN single point with band energies (11 atoms, 300 k-points, bands at 233 k-points): 15 s on 16 vCPUs (AMD EPYC).", "Together these used 12 vCPU-minutes."]}}